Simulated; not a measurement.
{"formula": "FeIn2O4", "space_group": "I4_1/amd", "property": "lattice thermal conductivity", "of": {"temperature_K": 300}, "method": {"name": "the phonons' Boltzmann equation with three-phonon, four-phonon and isotope scattering but none by spins, and wave-like tunnelling between branches, on forces from r²SCAN+U", "program": "The DFT code, phono3py 4.13 and FourPhonon 1.3, with our own scripts for the force constants", "known_error": "In our test of r²SCAN near 300 K on 44 crystals that are bonded in three dimensions, it lay typically 13% above single crystals' measured values and 50% above polycrystals', and one in ten was off by a factor of 2. None of those was a metal or a magnet, or held hydrogen."}, "notes": ["The conductivity is a mean over directions, for the perfect lattice as it is at 0 K, whether or not that survives to this temperature.", "The force constants were fitted to the forces in 72 randomly displaced supercells, with Born charges found by perturbation theory with PBEsol+U, on the crystal as relaxed in that, with a U of 3.5 eV on Fe.", "The forces are those of the antiferromagnetic state that was calculated, at 0 K. Heat that the spins carry is left out, and so is their scattering of phonons. That scattering would lower the lattice's part, above all where the spins are disordered. In our test at 300 K, MnF₂, MnO and MnTe, and NiO and Fe₂O₃ with a U, came out at 0.7 to 1.4 times their measured conductivities, but Cr₂O₃ at 3.4 times.", "The strongest bonds set the cubic forces' share, which says little of a loosely held atom.", "The carriers' medians are weighted by the heat that each mode carries, and that of the free path needn't be the product of the other two. These medians follow whichever modes still carry the heat, so more scattering can raise them.", "Branches are counted from the lowest at each wavevector.", "The phonons' mesh has 490 wavevectors, and a listed mode's share of the heat is that of all its equivalent wavevectors together. The modes nearest Γ also stand for the longer waves that the mesh misses, so their shares, and those of the lowest frequencies, depend on the mesh.", "Tunnelling between branches is in the conductivity, and is left out of the shares of the heat and of the medians.", "The crystal is taken as perfectly ordered, and any mixing of its elements on one kind of site, as in a solid solution, would usually lower the conductivity, and greatly if their masses differ widely.", "The heat capacity and the diffusivity too are the vibrations' alone.", "Wavevectors q are in the reciprocal axes of the conventional cell.", "The remaining notes are on the crystal's structure and ground state.", "In our tests on oxides, the gap in r²SCAN with a U missed measured ones by 0.5 eV on average, and was about as often too wide as too narrow.", "r²SCAN+U can choose the wrong magnetic order, or give one to a crystal that really has none."], "caution": "Some of these results are doubtful; see the notes after them.", "values": {"conductivity_W_per_m_K": 11, "conductivity_by_axis_W_per_m_K": {"a": 10, "b": 10, "c": 11}, "isotopically_pure_conductivity_W_per_m_K": 11, "conductivity_in_100_nm_grains_W_per_m_K": 5.4, "conductivity_by_axis_within_one_100_nm_grain_W_per_m_K": {"a": 5.4, "b": 5.4, "c": 5.2}, "frequency_below_which_heat_is_carried_in_100_nm_grains_cm-1": {"50%": 73, "90%": 195}, "percent_of_heat_by_the_lowest_three_branches_in_100_nm_grains": 61, "lattice_thermal_diffusivity_mm2_per_s": 4.1, "isochoric_heat_capacity_MJ_per_m3_K": 2.58, "heat_carriers": {"median_free_path_nm": 110, "median_speed_km_per_s": 3.0, "median_lifetime_ps": 29, "percent_of_heat_capacity_that_carries_half_the_heat": 0.44}, "frequency_below_which_heat_is_carried_cm-1": {"50%": 51, "90%": 148}, "percent_of_heat_by_frequency_cm-1": {"0 to 40": 31, "40 to 60": 26, "60 to 80": 20, "80 to 100": 7, "100 to 120": 3, "120 to 140": 3, "140 to 160": 2, "160 to 180": 3, "180 to 200": 1, "over 200": 5}, "percent_of_heat_by_branch": {"1": 24, "2": 36, "3": 20, "4": 1, "5": 3, "6": 4, "7 to 42": 13}, "modes_that_carry_the_most_heat": [{"branch": 2, "at": "q = (1/7, 0, 0)", "equivalent_wavevectors": 4, "frequency_cm-1": 25, "speed_km_per_s": 3.3, "lifetime_ps": 280, "percent_of_heat": 10.2}, {"branch": 3, "at": "q = (1/7, 0, 1/5)", "equivalent_wavevectors": 8, "frequency_cm-1": 64, "speed_km_per_s": 5.8, "lifetime_ps": 32, "percent_of_heat": 6.3}, {"branch": 3, "at": "q = (1/7, 0, 0)", "equivalent_wavevectors": 4, "frequency_cm-1": 45, "speed_km_per_s": 5.8, "lifetime_ps": 43, "percent_of_heat": 5.0}, {"branch": 2, "at": "q = (0, 0, 1/5)", "equivalent_wavevectors": 2, "frequency_cm-1": 24, "speed_km_per_s": 3.1, "lifetime_ps": 230, "percent_of_heat": 3.6}, {"branch": 1, "at": "q = (0, 0, 1/5)", "equivalent_wavevectors": 2, "frequency_cm-1": 24, "speed_km_per_s": 3.1, "lifetime_ps": 230, "percent_of_heat": 3.6}, {"branch": 2, "at": "q = (1/7, 0, 1/5)", "equivalent_wavevectors": 8, "frequency_cm-1": 29, "speed_km_per_s": 2.7, "lifetime_ps": 72, "percent_of_heat": 3.1}, {"branch": 3, "at": "q = (0, 0, 1/5)", "equivalent_wavevectors": 2, "frequency_cm-1": 43, "speed_km_per_s": 5.8, "lifetime_ps": 55, "percent_of_heat": 3.1}, {"branch": 1, "at": "q = (1/7, 1/7, 0)", "equivalent_wavevectors": 4, "frequency_cm-1": 34, "speed_km_per_s": 3.0, "lifetime_ps": 110, "percent_of_heat": 2.9}], "heat_capacity_weighted_anharmonic_linewidth_percent_of_frequency": 2.0, "cubic_forces_at_classical_thermal_displacements_percent_of_harmonic": 18, "four_phonon_percent_of_heat_carrying_phonons_scattering": 9, "tunnelling_percent_of_conductivity": 4}, "structure": {"origin_choice": 2, "cell": {"a": 6.308, "c": 9.142}, "sites": [["Fe", "4a", 0, 0.75, 0.125], ["In", "8d", 0, 0, 0.5], ["O", "16h", 0, 0.0119, 0.261]], "relaxed_in": "r²SCAN+U (U = 2.5 eV on Fe)", "starting_structure": "a calculated one from the Open Quantum Materials Database"}, "ground_state": {"method": "r²SCAN+U", "program": "dft", "energy_above_hull_meV_per_atom": 36, "magnetic_order": "antiferromagnetic"}, "notes_on_the_results": {"notes": ["Those differ slightly, which adds to the error of any difference between the runs, and can by itself fail a check.", "The conductivity would be 10% higher without four-phonon scattering, and unchanged in the relaxation-time approximation.", "Our own correction for the longest sound waves, which phono3py's mesh samples poorly, gives 18% of the conductivity.", "The grains' walls are taken to scatter every phonon. The conductivity in grains includes 0.45 W/(m K) of tunnelling, which was calculated again with the walls' scattering added to the modes' widths. The values by axis within one grain include tunnelling.", "Tunnelling isn't calculated again for the mean values without four-phonon scattering and with one isotope of each element, but is held at 0.44 W/(m K).", "By the fitted force constants, the lowest optical mode at Γ is 82 cm⁻¹, with 92% of its kinetic energy on In; and the lowest mode of the waves that double the cell, at q = (1/2, 0, 1/2), is 57 cm⁻¹, moving the atoms mostly perpendicular to c, with 72% of its kinetic energy on In, 15% on O and 13% on Fe. A mode can be low because its atoms are heavy, so these shares needn't show which atom is held most loosely.", "A separate calculation of its harmonic spectrum, by frozen waves, found no imaginary mode at its own wavevectors.", "The remaining notes are on the crystal's structure and ground state.", "The lowest calculated mixture of competing phases rests on the fitted energy of Fe, with which that metal's compounds are usually off by 0.1 eV for each of its atoms, and seldom by over 0.3. Alloys and other metal-rich compounds of Fe are left out in r²SCAN+U, and one of them might lower the mixture."]}, "run_times": {"this_property": ["Drawing of randomly displaced supercells: 2 s on 4 vCPUs (AMD EPYC).", "r²SCAN+U single point, 75 runs (spin-polarised): from 51 s (42 atoms, 32 k-points) to 16 min (70 atoms, 72 k-points) on 16 vCPUs, summing to 3.1 h.", "r²SCAN+U single point, with its SCF unconverged (70 atoms, 3×3×3 k-mesh, spin-polarised): 41 min on 16 vCPUs (AMD EPYC).", "r²SCAN+U single point (70 atoms, 3×3×3 k-mesh, spin-polarised): 21 min on 32 vCPUs (Intel Xeon).", "PBEsol+U single point, 5 runs (14 atoms, spin-polarised): from 7 s (3×3×3 k-mesh, light settings) to 23 s (6×6×6 k-mesh) on 4 vCPUs (AMD EPYC), summing to 63 s.", "PBEsol+U search for the lowest filling of the orbitals, 2 runs (14 atoms, 16 k-points, spin-polarised, light settings): 5 to 14 s each on 4 vCPUs (AMD EPYC).", "PBEsol+U relaxation, 2 runs (14 atoms, spin-polarised): 10 s (200 k-points, 2 steps) and 13 s (5×5×5 k-mesh, 5 steps) on 16 vCPUs (AMD EPYC).", "PBEsol+U single point with band energies (14 atoms, 200 k-points, bands at 70 k-points, spin-polarised): 12 s on 16 vCPUs (AMD EPYC).", "PBEsol+U single point with band energies (14 atoms, 200 k-points, bands at 6 k-points, spin-polarised): 18 s on 4 vCPUs (AMD EPYC).", "PBEsol+U DFPT permittivity and Born charges with their ground state (14 atoms, 200 k-points, further k-points of its own for the field's response, spin-polarised): 1.9 min on 16 vCPUs (AMD EPYC).", "phono3py and FourPhonon, phonon Boltzmann transport with three-phonon scattering and randomly sampled four-phonon processes, after a fit of force constants to given forces (14 atoms, 490 three-phonon q-points): 3.2 min on 16 vCPUs (AMD EPYC).", "Together these used 74 vCPU-hours."]}}